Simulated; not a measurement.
{"formula": "BaTiNb2O8", "space_group": "C2/m", "property": "orbital make-up of the electronic states", "method": {"name": "r²SCAN, with Löwdin's projections of the states", "program": "our DFT code", "known_error": "In our tests on 61 crystals, our DFT code and VASP agreed within 0.05 eV on a centre and 1 point on a share nine times in ten, but another choice of orbitals often changes a share by 10 to 60% of itself, and typically moves a centre by 0.1 eV, or by 0.3 for an early metal's d and 0.7 for a metal's p."}, "notes": ["Our DFT code projects the states on free atoms' orbitals, made orthogonal by Löwdin's method, and our own script averages over energy, so counts and shares are approximate.", "A shell's centre is the mean energy of the middle 80% of its filled states, over all its element's atoms, and its marks are the means around their 10% and 90% points. Its count includes its share of the bonds, so a formally empty shell has one too.", "What a shell has below the lowest energy that is counted, as in the 2s bands of N, O and F, is left out, so its count can be short.", "Energies are from the valence-band top, and states are counted down to −12 eV, or −17 for Ba 5p. A shell may have gaps between its marks, so its centre is a mean and needn't be a level. Weight in a distant band can pull a mark far out, and the centre too.", "The shares of the highest filled and the lowest empty state are means over any states that are degenerate with them. Those within 0.3 eV can differ, since a flatter band nearby can outweigh that state.", "The rest of the states lies in shells that aren't named, such as most elements' outer s, or in no orbital, as between the atoms. Most metals' empty p shells aren't projected on, so their neighbours' counts and shares take in part of that weight.", "The empty d shell of Ba is projected on for the shares, and not for the counts.", "The d shell of Ba is wide enough to take in part of the neighbours' states, so its weight in the filled states can be too high.", "These states are calculated without spin–orbit coupling, which would split Ba 5p.", "The remaining notes are on the crystal's structure and ground state.", "In a wide-gap oxide of Ti, V, Nb, Ta, Mo or W, the gap in r²SCAN is typically 0 to 15% below the measured edge of absorption, by our tests."], "structure": {"cell": {"a": 8.95, "b": 5.871, "c": 7.594, "beta": 92.57}, "sites": [["Ba", "2a", 0, 0, 0], ["Ti", "2c", 0, 0, 0.5], ["Nb", "4i", 0.3693, 0, 0.7042], ["O", "4i", 0.2128, 0, 0.5383], ["O", "4i", 0.3032, 0, 0.9228], ["O", "8j", 0.0153, 0.2337, 0.3149]], "relaxed_in": "r²SCAN", "starting_structure": "a calculated one from the Alexandria database"}, "values": {"filled_shells": {"Ba 5p": {"electrons_per_atom": 6.0, "centre_eV": -10.12, "lower_mark_eV": -10.2, "upper_mark_eV": -9.6}, "Ti 3d": {"electrons_per_atom": 1.9, "centre_eV": -3.07, "lower_mark_eV": -3.9, "upper_mark_eV": -1.4}, "Nb 4d": {"electrons_per_atom": 2.7, "centre_eV": -2.84, "lower_mark_eV": -3.9, "upper_mark_eV": -1.5}, "O 2p": {"electrons_per_atom": 4.9, "centre_eV": -1.77, "lower_mark_eV": -3.6, "upper_mark_eV": -0.4}}, "shares_within_0.3_eV_of_the_valence_band_top_percent": {"O 2p": 96, "Nb 4d": 1, "the rest": 2}, "shares_within_0.3_eV_of_the_conduction_band_bottom_percent": {"Ti 3d": 69, "Nb 4d": 22, "O 2p": 7, "the rest": 2}, "shares_of_the_highest_filled_state_percent": {"O 2p": 95, "Nb 4d": 1, "Ba 5d": 1, "Ti 3d": 1, "the rest": 2}, "shares_of_the_lowest_empty_state_percent": {"Ti 3d": 68, "Nb 4d": 27, "O 2p": 4, "Ba 5d": 1, "the rest": 1}}, "ground_state": {"method": "r²SCAN", "program": "our DFT code", "energy_above_hull_meV_per_atom": 122, "magnetic_order": "none"}, "notes_on_the_results": {"notes": ["The highest energy at which Ba 5p holds most of the states is −9.99 eV, and the next band begins 5.90 eV above that."]}, "run_times": {"this_property": ["Our DFT code, r²SCAN single point with density of states, 2 runs (12 atoms, 100 k-points, 1,152-point k-mesh for the density of states): 20 s each on 16 vCPUs (AMD EPYC).", "Of these, the runs added for the analysis of the shells (methods run: r²SCAN) used 5.3 vCPU-minutes.", "Of these, the runs added for the analysis of the band edges (methods run: r²SCAN) used 5.3 vCPU-minutes.", "A calculation may also rest on runs that weren't added for it."]}}